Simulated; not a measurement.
{"material": "amorphous As₃₈Ge₃₂Se₃₀", "family": "selector and phase-change alloys", "design": {"base": "Se", "second": "As", "second_percent": 38, "third": "Ge", "third_percent": 32, "fourth": null, "fourth_percent": 0}, "nominal_atomic_percent": {"As": 38.0, "Ge": 32.0, "Se": 30.0}, "method": "One cell of this glass, which learned potentials quenched from the melt and DFT then relaxed. One cell's values scatter about the glass's. The melts were cooled under a load, which was chosen to bring six trial glasses near their measured densities. So fast a quench leaves more disorder than a real glass has, and the composition may really crystallise or unmix. VASP then calculated the cells in r²SCAN+rVV10 at one k-point, without spin. A cell counts as relaxed if no force is over 0.15 eV/Å. A learned potential proposes how the ions follow a strain or a field, and directions in which it slides are pinned. That can leave one cell's modulus a fifth too high. The moduli are Voigt's averages, an upper bound. Neighbours are counted within 0.4 Å of the sum of their covalent radii but not across four-membered rings, and their means are over the atoms. The mean bond length averages each kind of bond's median. The formation energy is from the elements' crystals and molecules, whose runs had their own cutoff and k-meshes, with no correction. The electrons' responses are plain r²SCAN's. The spectrum is of independent electrons on a finer mesh, with the empty bands raised by HSE06's shift. Tauc's line is fitted where α is 100,000 to 400,000 per cm. The index is at 1550 nm, from that spectrum alone. The index leaves out the defects' absorption, below the Tauc gap or under 0.25 eV in r²SCAN. A nearly gapless cell's index can be a fifth from the others'.", "check_against_measurements": {"summary": "Against measurements on chalcogenide films and glasses, this method's mean error, and its root-mean-square error in a change, were: density 3% low and 4% (32 cases, and 1 with no value); Young's modulus 14% low and 20% (32 cases); index 7% high and 11% (18 cases); dielectric constant κ 4% high and 24% (8 cases, and 2 with no value); Tauc gap 22% low and 29% (27 cases). Over amorphous materials of all sorts, they were 1% high and 2% for 50 bond lengths, and 1% high and 13% for 53 coordination numbers. Between like materials the Tauc gap did no better than predicting no change. There were too few cases to judge dielectric constant κ. No formation energy or thermal conductivity was compared.", "properties": {"density": {"bar": "met", "least_change_taken_as_resolved": "10%"}, "Young's modulus": {"bar": "missed, with an error in a change of 20%, against a bar of 13% and 44% for predicting no change", "least_change_taken_as_resolved": "22%"}, "refractive index": {"bar": "missed, with an error in a change of 11%, against a bar of 3.5% and 22% for predicting no change", "least_change_taken_as_resolved": "13%"}, "mean bond length": {"bar": "missed, with an error in a change of 2.7% among films, against a bar of 2% and 22% for predicting no change", "least_change_taken_as_resolved": "4%"}, "mean coordination number": {"bar": "missed, with an error in a change of 13% (15% among films), against a bar of 10% and 69% for predicting no change", "least_change_taken_as_resolved": "17%"}}, "failed": {"Tauc gap, between like materials": "an error in a change of 29%, against a bar of 9% and 24% for predicting no change"}}, "atoms_in_the_cell": {"As": 38, "Ge": 32, "Se": 30}, "density_g_per_cm3": 4.595, "youngs_modulus_gpa": 32.088, "mean_coordination": 3.0, "mean_bond_length_angstrom": 2.45, "formation_energy_ev_per_atom": -0.023, "static_dielectric_constant": 13.785, "refractive_index": 3.485, "tauc_gap_ev": 0.959, "bulk_modulus_gpa": 21.506, "shear_modulus_gpa": 12.822, "electronic_dielectric_constant": 10.487, "hse06_gap_between_levels_at_gamma_ev": 0.857, "failures": [], "structure_from_the_learned_potential": {"cubic_cell_side_angstrom": 13.989, "positions_angstrom": {"As": [[12.744, 5.178, 2.114], [4.082, 5.866, 5.996], [8.9, 8.798, 5.414], [0.531, 6.172, 0.689], [9.651, 7.264, 9.066], [0.045, 4.833, 4.194], [9.877, 2.612, 13.94], [10.216, 10.059, 13.051], [7.268, 13.726, 3.506], [12.736, 13.406, 4.02], [8.002, 11.886, 2.024], [3.207, 3.589, 5.699], [5.592, 7.136, 13.025], [10.556, 0.948, 1.625], [9.908, 10.492, 3.01], [11.296, 11.492, 4.828], [6.816, 3.553, 11.593], [9.26, 12.566, 5.792], [11.341, 0.256, 8.9], [2.069, 0.137, 6.136], [8.639, 8.528, 0.292], [4.771, 8.935, 11.552], [10.296, 6.685, 0.667], [5.319, 1.373, 7.166], [0.786, 12.35, 4.996], [6.443, 10.352, 12.614], [8.039, 6.986, 12.363], [8.303, 8.645, 10.568], [4.703, 11.172, 0.215], [13.715, 8.454, 0.267], [2.071, 6.853, 11.55], [3.596, 9.038, 0.641], [11.763, 7.45, 2.56], [12.817, 0.848, 0.507], [12.412, 0.043, 12.166], [11.177, 11.302, 1.037], [9.557, 13.023, 0.454], [10.323, 9.057, 7.431]], "Ge": [[7.682, 1.746, 10.102], [11.601, 8.049, 13.052], [3.944, 6.837, 3.739], [6.085, 8.184, 9.629], [3.214, 0.407, 1.839], [13.174, 12.705, 1.69], [13.89, 1.657, 10.898], [0.234, 7.285, 4.731], [10.219, 1.101, 12.08], [11.598, 7.349, 10.669], [9.038, 11.178, 7.82], [5.403, 12.908, 6.721], [7.008, 6.987, 5.515], [10.257, 6.989, 4.472], [5.748, 0.788, 1.871], [1.803, 8.989, 12.976], [0.229, 5.328, 12.379], [3.272, 12.271, 12.553], [4.402, 5.7, 11.401], [6.216, 11.723, 4.654], [2.405, 12.406, 3.128], [1.87, 6.825, 6.546], [9.663, 4.208, 5.848], [9.761, 0.692, 6.955], [1.106, 7.476, 9.375], [7.64, 1.846, 7.676], [7.449, 2.343, 13.672], [6.648, 11.416, 8.337], [8.302, 13.598, 11.194], [6.467, 11.952, 10.783], [0.488, 0.393, 8.019], [2.224, 4.005, 3.487]], "Se": [[1.523, 1.961, 2.503], [1.5, 10.92, 11.601], [4.518, 13.255, 10.736], [2.365, 0.25, 13.581], [2.402, 8.75, 7.921], [4.426, 3.344, 11.765], [4.135, 10.909, 3.668], [3.815, 5.101, 2.123], [12.352, 5.104, 10.925], [2.03, 8.235, 3.361], [1.032, 11.24, 1.522], [13.281, 2.42, 8.64], [6.016, 7.985, 3.488], [10.742, 2.156, 5.349], [11.355, 5.827, 6.274], [6.491, 0.144, 13.631], [5.147, 2.353, 4.973], [8.592, 5.264, 3.943], [3.141, 12.332, 7.312], [10.004, 12.315, 9.783], [6.395, 3.099, 1.655], [0.846, 5.443, 8.249], [1.586, 0.184, 10.105], [9.913, 2.651, 10.273], [12.817, 12.696, 7.747], [5.807, 9.298, 7.558], [13.213, 8.855, 9.777], [1.131, 3.142, 12.337], [5.32, 5.965, 9.218], [8.002, 4.185, 7.513]]}}, "structure_relaxed_by_dft": {"cubic_cell_side_angstrom": 13.967, "positions_angstrom": {"As": [[12.738, 5.266, 2.133], [4.08, 5.852, 5.931], [8.887, 8.798, 5.374], [0.547, 6.266, 0.702], [9.585, 7.228, 9.04], [13.946, 4.78, 4.245], [9.897, 2.611, 13.85], [10.164, 10.06, 12.972], [7.248, 13.676, 3.598], [12.685, 13.463, 3.978], [8.04, 11.935, 2.04], [3.161, 3.588, 5.716], [5.54, 7.074, 13.013], [10.647, 1.044, 1.654], [9.923, 10.503, 3.015], [11.355, 11.509, 4.812], [6.843, 3.46, 11.525], [9.296, 12.548, 5.744], [11.33, 0.244, 8.886], [2.028, 0.19, 6.053], [8.608, 8.519, 0.296], [4.736, 8.914, 11.608], [10.285, 6.698, 0.694], [5.284, 1.375, 7.127], [0.715, 12.357, 4.967], [6.426, 10.339, 12.671], [8.001, 6.962, 12.363], [8.276, 8.629, 10.572], [4.686, 11.237, 0.239], [13.661, 8.52, 0.203], [2.063, 6.866, 11.561], [3.49, 9.203, 0.735], [11.769, 7.529, 2.569], [12.864, 0.887, 0.485], [12.472, 0.009, 12.152], [11.177, 11.269, 1.007], [9.622, 13.087, 0.503], [10.254, 9.036, 7.419]], "Ge": [[7.699, 1.636, 10.064], [11.546, 8.029, 12.991], [3.871, 6.79, 3.666], [6.04, 8.192, 9.647], [3.209, 0.388, 1.888], [13.171, 12.701, 1.658], [13.89, 1.702, 10.889], [0.207, 7.243, 4.829], [10.237, 1.027, 12.057], [11.534, 7.326, 10.612], [8.993, 11.158, 7.759], [5.343, 12.891, 6.65], [6.992, 6.979, 5.446], [10.275, 7.003, 4.454], [5.732, 0.757, 1.927], [1.823, 9.026, 12.957], [0.185, 5.373, 12.394], [3.277, 12.286, 12.527], [4.374, 5.624, 11.372], [6.181, 11.59, 4.658], [2.4, 12.344, 3.14], [1.896, 6.81, 6.575], [9.68, 4.205, 5.845], [9.801, 0.677, 6.921], [1.08, 7.446, 9.402], [7.633, 1.783, 7.638], [7.466, 2.288, 13.639], [6.623, 11.457, 8.311], [8.378, 13.478, 11.143], [6.498, 11.876, 10.8], [0.492, 0.437, 7.976], [2.148, 3.962, 3.511]], "Se": [[1.459, 1.899, 2.567], [1.52, 10.939, 11.559], [4.523, 13.133, 10.644], [2.424, 0.302, 13.557], [2.382, 8.744, 7.968], [4.451, 3.252, 11.733], [4.066, 10.789, 3.737], [3.709, 5.028, 2.073], [12.309, 5.083, 10.899], [1.888, 8.15, 3.33], [1.068, 11.267, 1.435], [13.192, 2.429, 8.646], [5.968, 7.936, 3.412], [10.79, 2.171, 5.353], [11.363, 5.837, 6.269], [6.55, 0.063, 13.696], [5.132, 2.406, 4.96], [8.627, 5.244, 3.924], [3.071, 12.378, 7.304], [10.043, 12.23, 9.717], [6.449, 3.05, 1.655], [0.897, 5.399, 8.267], [1.686, 0.352, 10.028], [9.928, 2.576, 10.218], [12.852, 12.644, 7.781], [5.78, 9.316, 7.575], [13.141, 8.826, 9.696], [1.054, 3.166, 12.422], [5.334, 5.953, 9.198], [8.006, 4.134, 7.493]]}}, "run_times": ["melt and quench on a learned NEP in LAMMPS, and an anneal on PET-MAD-S 1.6, 6 runs (100 atoms): 1,274 to 1,627 s each on 4 vCPUs (AMD EPYC).", "r²SCAN+rVV10 relaxation in VASP, 6 runs (100 atoms): 352 to 712 s each on 16 vCPUs (AMD EPYC, Intel Xeon).", "r²SCAN response to a field in VASP, 4 runs (100 atoms): 1,218 to 7,032 s each on 16 vCPUs (AMD EPYC, Intel Xeon).", "r²SCAN+rVV10 force constants in VASP, 3 runs (100 atoms): 343 to 606 s each on 16 vCPUs (AMD EPYC, Intel Xeon).", "r²SCAN+rVV10 elastic constants in VASP, 6 runs (100 atoms): 566 to 1,268 s each on 16 vCPUs (AMD EPYC, Intel Xeon).", "HSE06 levels in VASP, 4 runs (100 atoms): 177 to 228 s each on 16 vCPUs (AMD EPYC).", "r²SCAN optical spectrum in VASP, 4 runs (100 atoms): 362 to 687 s each on 16 vCPUs (AMD EPYC)."]}